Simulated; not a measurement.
{"formula": "SrZnSn3", "space_group": "I4mm", "property": "plasma frequency and Fermi velocity", "method": {"name": "r²SCAN", "program": "The DFT code and BoltzTraP2 26.3.1", "known_error": "In our tests on 28 metals, its plasma frequencies missed the measured ones by 13% in the median and were mostly too high, most of all in the magnets Fe and FeSn, at 1.7 and 2.6 times the measured."}, "notes": ["BoltzTraP2 interpolated the bands from 330 irreducible k-points. The sums over the Fermi surface are at 300 K, without spin–orbit coupling. The plasma frequency is Drude's, unscreened. All electrons are taken to have one mean free path λ, which isn't calculated. Correlations that make electrons heavier are left out.", "The remaining notes are on the crystal's structure and ground state.", "r²SCAN puts grey tin, the reference for Sn, about 0.1 eV per atom too far below white tin, the metal (against the real difference in Mehl et al., arXiv:2010.07168). So a metal's formation energy can be about 0.1 eV too high for each Sn atom, as our fit to measured intermetallics also finds, with a wide scatter. That changes its energy above the hull only where elemental Sn is a competing phase."], "values": {"plasma_frequency_eV": 6.12, "rms_fermi_velocity_1e5_m_per_s": 10.7, "resistivity_times_mean_free_path_1e-16_ohm_m2": 15.1, "lowest_plasma_frequency_eV": 2.36, "highest_plasma_frequency_eV": 7.3, "resistivity_times_mean_free_path_along_best_axis_1e-16_ohm_m2": 10.8, "resistivity_times_mean_free_path_along_worst_axis_1e-16_ohm_m2": 73.7}, "structure": {"cell": {"a": 5.137, "c": 10.516}, "sites": [["Sr", "2a", 0, 0, 0], ["Zn", "2a", 0, 0, 0.351], ["Sn", "2a", 0, 0, 0.6026], ["Sn", "4b", 0, 0.5, 0.2501]], "relaxed_in": "r²SCAN", "starting_structure": "a calculated one from the Alexandria database"}, "ground_state": {"method": "r²SCAN", "program": "dft", "energy_above_hull_meV_per_atom": 89, "magnetic_order": "none"}, "notes_on_the_results": {"notes": ["The plasma frequency is 7.30 eV in the ab plane and 2.36 along c, with a root mean square of 6.12. On their own k-mesh, these sums have 0.35 states per eV and atom at the Fermi level.", "The resistivity times λ is 10.8 × 10⁻¹⁶ Ω m² in the ab plane and 73.7 along c, with a harmonic mean of 15.1."]}, "run_times": {"this_property": ["r²SCAN single point with band energies, 2 runs (5 atoms, 400 k-points): 15 s (bands at 66 k-points) and 23 s (bands at 153 k-points) on 4 vCPUs (AMD EPYC).", "r²SCAN single point with band energies, 3 runs (5 atoms, 400 k-points): from 11 s (bands at 330 k-points) to 16 s (bands at 320 k-points) on 16 vCPUs (AMD EPYC), summing to 43 s.", "BoltzTraP2, band interpolation and Boltzmann transport, 3 runs (5 atoms, 4 bands): from 13 s (66 irreducible k-points) to 14 s (330 irreducible k-points) on 4 vCPUs (AMD EPYC), summing to 41 s.", "Together these used 17 vCPU-minutes."]}}